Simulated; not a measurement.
{"formula": "SrRhPdAs2", "space_group": "I-4m2", "property": "optical response and colour of a metal", "method": {"name": "r²SCAN", "program": "dft", "known_error": "In our tests on 21 metals, its reflectance near 633 nm missed the measured one by 4 percentage points in the median, but by 19 to 28 in copper, TiN and AuAl₂, and in an earlier test by 38 in VN."}, "notes": ["The spectrum is that of independent particles, without local fields or spin–orbit coupling. The free electrons' damping isn't calculated, but taken as 0.1 eV. The transitions between bands are smeared by 0.1 eV, and their lifetimes, which would smooth peaks and dips, are left out.", "A reflectance is a flat surface's at normal incidence, and the colour is that of its mirror reflection in daylight. They and ε are means over polarisations. The film is free-standing and has that mean ε, and the sunlight is AM1.5G. The sphere is far smaller than the wavelength, and a value for a range is a mean over photon energy.", "The lowest plasmon is taken as the first energy at which ε₁ rises through zero with an ε₂ under 2, or under 5 if that zero is sharp. The strongest peak of energy loss can lie far higher. Over 8 eV ε₁ often grazes zero, so the plasmon can be many eV wide, and another zero could have counted. Its energy hasn't been tested against measurement."], "values": {"unscreened_plasma_energy_of_free_electrons_eV": 4.01, "least_unscreened_plasma_energy_over_polarisations_eV": 3.82, "polarisation_of_plasmon_and_onset": "along c", "lowest_plasmon_eV": 13.31, "interband_onset_eV": null, "reflectance_percent": {"450 nm": 36, "550 nm": 47, "633 nm": 53, "650 nm": 55}, "permittivity_at_633_nm": {"ε1": -3.0, "ε2": 11}, "interband_ε2": {"0.5 eV": 60, "0.75 eV": 30, "1 eV": 15, "1.25 eV": 14, "1.5 eV": 14, "2 eV": 10, "3 eV": 8.4, "5 eV": 6.1}, "plasmonic_quality_−ε1/ε2_at_633_nm": 0.28, "colour_CIELAB": {"L*": 74, "a*": 0, "b*": 12, "C*": 12}, "sunlight_absorbed_by_an_opaque_piece_percent": 46, "daylight_through_a_10_nm_film_percent": 41, "width_of_hyperbolic_range_eV": 0.0, "absorption_of_a_small_sphere_in_water_um2_per_um3": {"400 to 700 nm": 25, "700 to 1350 nm": 7.8}, "mean_interband_ε2_from_800_to_2500_nm": 24}, "structure": {"cell": {"a": 4.333, "c": 10.513}, "sites": [["Sr", "2a", 0, 0, 0], ["Rh", "2c", 0, 0.5, 0.25], ["Pd", "2d", 0, 0.5, 0.75], ["As", "4e", 0, 0, 0.3689]], "relaxed_in": "r²SCAN", "starting_structure": "a calculated one from the Alexandria database"}, "ground_state": {"method": "r²SCAN", "program": "dft", "energy_above_hull_meV_per_atom": 76, "magnetic_order": "none"}, "notes_on_the_results": {"notes": ["The free electrons' plasma energy is 4.01 eV (3.8 across c and 4.4 along c). The plasmon is given for light polarised along c, where the crystal conducts best. That polarisation's ε₁ first rises through zero at 2.82 eV, but with an ε₂ of 4.0 that is too damped to count as a plasmon. With such a loss a zero counts only if its width is under a fifth of its energy, and this one's width is 0.91 eV. The lowest zero that is sharp, or has little loss, is the plasmon at 13.31 eV.", "For light polarised along c, the ε₂ of the transitions between bands is already over 1 at 0.3 eV, the lowest energy that is looked at, so no onset is given. A clear window, in which it stays under 1 just above the plasmon, is looked for only where the plasmon lies under 5 eV.", "At 633 nm, by axis, ε is −0.98 + 12i across c and −7.2 + 7.9i along c. Depending on the polarisation, it reflects 47% across c and 63% along c, a contrast of 16 points.", "Between 0.5 and 5 eV, a small sphere of it in water absorbs with its most prominent peak at 2.68 eV, where its cross-section for each volume is 32 μm² per μm³ and ε is −1.1 + 4.5i for the polarisation that absorbs most. By 5 eV that cross-section has risen further, to 52. The sphere's plasmon needs ε₁ near −3.5 and a small ε₂.", "From 2.02 eV to 2.82 eV, ε₁ is negative for one polarisation and positive for another, and that is the widest of several such stretches. But to count as hyperbolic it has to be larger in size than ε₂ in both, and no such range is 0.05 eV wide. Within that stretch it comes nearest at 2.71 eV, where ε is 1.9 + 9.6i across c and −0.91 + 4.4i along c."]}, "run_times": {"this_property": ["r²SCAN single point with independent-particle optics (5 atoms, 576 k-points, 84 bands, k·p interpolation between the k-points): 62 s on 4 vCPUs (AMD EPYC)."]}}